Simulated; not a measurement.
{"formula": "InAs", "space_group": "F-43m", "property": "a dopant's or impurity's charge states, levels and formation energy", "of": {"defect": "Ni on In's site"}, "series": ["Guests on In's site in InAs (F-43m)", "Ni on In's site in different crystals"], "results": {"r²SCAN+rVV10": {"method": {"name": "r²SCAN+rVV10 supercell at one k-point, searched from several starting structures in PBEsol, corrected for its size, and set against HSE06's band edges, with the energies of the states that are stable or nearly so from a larger supercell of 128 atoms at four k-points", "program": "VASP 6.6.1 for the supercells and the alignment of the band edges, and our DFT code for the host's permittivities, gap in HSE06 and competing phases, with our own scripts for the search, the relaxations and the size correction", "known_error": "As it's run here, against 45 measured levels of 3d metals on a site (19 in Si or Ge), this method was 0.21 eV off on average, or 17% of the gap (101% at worst), and mostly too high, where guessing mid-gap is 24% off. Any that it didn't find in the gap (8) count as at its edge. That missed our pass mark, since it often mistook the change from one guest to another. As it's run here, 30 levels of 3d metals were 0.19 eV from measured ones on average, or 22% of their mean depth, and mostly too high. Any that it didn't find in the gap (1) count as at its edge. For impurities of all sorts it missed our pass mark in Ge, since it lacked over a fifth of the levels and it often mistook the change from one guest to another: 29 levels were 24% of the gap off on average, and mostly too high. The tests of the method as it's run here weren't blind: the calculation, and our rules for which values count, were refined after results on those cases had been seen, though nothing was fitted to them. With earlier builds and no larger supercell, a blind test passed our mark on 28 levels of Ti to Cu, nearly all in tetrahedral semiconductors, whose depths were 0.18 eV from measured ones on average (21% of the mean depth), though both in gaps of over 3.5 eV were 0.8 eV too high. Formation energies were checked only for 8 interstitial 3d metals in Si, and were 0.43 eV (16%) from measured ones on average, and mostly too low.", "formation_energies": "They are VASP's, all raised by 0.02 eV, which is our DFT code's difference from it on single points at a charge of 0, each with its own elements. That is because VASP's PAW files here are lighter."}, "values": {"host_band_gap_in_HSE06_eV": 0.43, "stable_charges": [0, -1], "transition_levels": [{"charges": "0/-1", "above_valence_band_eV": 0.38, "below_conduction_band_eV": 0.05}], "formation_energy_with_fermi_level_at_valence_band_top_eV": {"+1": 1.79, "0": 1.76, "-1": 2.14, "-2": 3.2}, "formation_energy_with_fermi_level_in_mid_gap_eV": 1.76, "growth_for_these_energies": {"favours_the_defect": "most", "chemical_potentials_from_elements_at_0_K_eV": {"Ni": -0.37, "In": -0.46}, "in_equilibrium_with": ["solid NiAs₂ from the Materials Project", "solid Ni₁₁As₈ from the Materials Project"]}, "unpaired_electrons": {"0": null, "-1": 2}}, "bader_charges": {"method": "Bader's partition of r²SCAN+rVV10's density in our DFT code, on VASP's structures and spins, in units of e. They are usually much smaller than formal charges.", "by_the_cell's_charge": {"0": {"guest": 0.39, "atom_that_it_replaces": 0.84, "nearest_neighbours": [{"element": "As", "count": 4, "mean_charge": -0.7, "in_the_perfect_crystal": -0.84}]}, "−1": {"guest": 0.39, "atom_that_it_replaces": 0.84, "nearest_neighbours": [{"element": "As", "count": 4, "mean_charge": -0.74, "in_the_perfect_crystal": -0.84}]}}}, "second_code": {"method": "Our DFT code repeated the stable states in r²SCAN+rVV10 as single points on VASP's structures and spins, with its own PAW files and its own energies of the elements. It then searched each for a lower electronic state, with the spin free and the atoms held. The structures, the band edges, any change in a larger supercell and any hydrogen-like estimate are taken from the first calculation, so those aren't checked.", "levels_above_valence_band": {"(0/−1)": {"VASP_eV": 0.38, "dft_eV": 0.37, "difference_as_percent_of_the_gap": -1.6}}, "formation_energy_from_the_elements_in_mid_gap": {"VASP_eV": 1.83, "dft_eV": 1.85, "difference_as_percent": 1.0}, "search_by_charge": {"0": "It found no state more than 0.05 eV lower.", "−1": "It found no state more than 0.05 eV lower."}}}, "HSE06": {"method": {"name": "HSE06 supercell at one k-point, with the atoms relaxed from where r²SCAN+rVV10 left them after a search in PBEsol, and corrected for its size, with r²SCAN+rVV10's changes of energy in a larger supercell of 128 atoms at four k-points", "program": "Our DFT code, after the semilocal runs in VASP 6.6.1, with our own scripts for the search, the relaxations and the size correction", "known_error": "As it's run here, against 45 measured levels of 3d metals on a site (19 in Si or Ge), this method was 0.18 eV off on average, or 16% of the gap (101% at worst), where guessing mid-gap is 24% off. Any that it didn't find in the gap (7) count as at its edge. That missed our pass mark, since it often mistook the change from one guest to another. As it's run here, 30 levels of 3d metals were 0.18 eV from measured ones on average, or 21% of their mean depth. Any that it didn't find in the gap (5) count as at its edge. For impurities of all sorts it missed our pass mark in Ge, since it lacked over a fifth of the levels and it often mistook the change from one guest to another: 30 levels were 24% of the gap off on average, and mostly too high. The tests of the method as it's run here weren't blind: the calculation, and our rules for which values count, were refined after results on those cases had been seen, though nothing was fitted to them."}, "values": {"host_band_gap_eV": 0.43, "stable_charges": [0, -1], "transition_levels": [{"charges": "0/-1", "above_valence_band_eV": 0.19, "below_conduction_band_eV": 0.24, "doubt": "Its hole may be widely spread, which in so small a cell makes it too deep"}]}}, "DD-RSH-CAM": {"method": {"name": "DD-RSH-CAM supercell at one k-point, with the atoms relaxed from where r²SCAN+rVV10 left them after a search in PBEsol, and corrected for its size, with r²SCAN+rVV10's changes of energy in a larger supercell of 128 atoms at four k-points", "program": "Our DFT code, after the semilocal runs in VASP 6.6.1, with our own scripts for the search, the relaxations and the size correction", "known_error": "As it's run here, against 42 measured levels of 3d metals on a site (19 in Si or Ge), this method was 0.23 eV off on average, or 19% of the gap (89% at worst), where guessing mid-gap is 24% off. Any that it didn't find in the gap (7) count as at its edge. That missed our pass mark, since it often mistook the change from one guest to another. It gave no value for 3 more. As it's run here, 27 levels of 3d metals were 0.44 eV from measured ones on average, or 51% of their mean depth. We count that as a miss. Any that it didn't find in the gap (7) count as at its edge. It gave no value for 3 more, which may be the harder ones. For impurities of all sorts it missed our pass mark in Ge, since it lacked over a fifth of the levels and it often mistook the change from one guest to another: 30 levels were 23% of the gap off on average, and mostly too high. The tests of the method as it's run here weren't blind: the calculation, and our rules for which values count, were refined after results on those cases had been seen, though nothing was fitted to them."}, "values": {"host_band_gap_eV": 0.53, "stable_charges": [0, -1], "further_charges_may_be_stable": true, "transition_levels": [{"charges": "0/-1", "above_valence_band_eV": null, "below_conduction_band_eV": null}]}}}, "agreement": "The functionals r²SCAN+rVV10, HSE06 and DD-RSH-CAM agree that this defect can turn negative (an acceptor level), and that it is stable at a charge of 0 and −1. A level counts here however deep it is, and needn't dope the crystal. Further charges may be stable in DD-RSH-CAM. The one level that can be compared is (0/−1): r²SCAN+rVV10 and HSE06 put it 88% and 44% of the way up their gaps, and differ by 44% of the gap. Levels that aren't settled in DD-RSH-CAM are left out of this comparison, and may differ more. These results aren't independent: the hybrids start from r²SCAN+rVV10's structures and spins, or from each other's, and try no other charge, and r²SCAN+rVV10 takes HSE06's band edges.", "formation_energy_from_the_elements_in_mid_gap": {"about": "The guest comes from its element at 0 K, and any atom that it replaces returns to its own, so no compound limits their chemical potentials. The Fermi level is in the middle of HSE06's gap, and each method has its own lowest charge there. The elements have r²SCAN's structures and magnetic orders in each method, but for weak moments and moves worth under 0.05 eV, and any change that r²SCAN found in a larger supercell is added in each. Unless it's noted otherwise, the r²SCAN and rev-vdW-DF2 values are VASP's, shifted by our DFT code's difference from it on single points in r²SCAN. The HSE06 value comes from the same code and supercells as its levels, with no dispersion forces. The rev-vdW-DF2 value comes from single points in VASP on r²SCAN's structures and spins, at each charge within 0.5 eV of the lowest in r²SCAN. HSE06's and rev-vdW-DF2's formation energies haven't been checked against measurements. The charge in mid-gap is 0 in r²SCAN+rVV10, −1 in HSE06, 0 in rev-vdW-DF2. HSE06's value rests on elemental Ni, and a hybrid is poorly suited to a magnetic metal.", "r²SCAN+rVV10": {"program": "VASP, shifted towards our DFT code", "charge": 0, "energy_eV": 1.85}, "HSE06": {"program": "our DFT code", "charge": -1, "energy_eV": 1.45, "by_charge_with_fermi_level_at_valence_band_top_eV": {"0": 1.48, "−1": 1.66}}, "rev-vdW-DF2": {"program": "VASP, shifted towards our DFT code", "charge": 0, "energy_eV": 1.39}, "agreement": {"on_the_sign": "they agree", "spread_eV": 0.46, "spread_as_percent_of_the_mean_size": 29}}, "explaining_quantities": {"about": "These are for the first supercell, and the charges that came out stable, except those whose energy is only an estimate. Each functional relaxes from the last one's structure, and stops once it's predicted to gain under 8 meV more (16 in r²SCAN, after its first step), so distances may be a few hundredths of an Å off its own minimum, or still the last one's. One k-point can split bonds that should be equal, by as much as 6% for a soft centre in a narrow gap, and so a splitting of that size doesn't show a real distortion. A guest's move off its site may be false too. Orbitals are Kohn–Sham ones at the supercell's one k-point, which misses the band edges, and count from that functional's own valence-band top with no correction for the cell's charge, so they aren't transition levels. The nearest atoms needn't all be bonded.", "host_band_edges_on_r²SCAN+rVV10's_structure_with_the_mean_potentials_aligned": {"r²SCAN+rVV10": {"valence_band_top_eV": 0.0, "conduction_band_bottom_eV": 0.13}, "HSE06": {"valence_band_top_eV": -0.16, "conduction_band_bottom_eV": 0.26}}, "host_static_permittivity_in_HSE06_principal_values": [14.7, 14.7, 14.7], "r²SCAN+rVV10": {"moments_and_shares": "within VASP's atomic spheres", "nearest_atoms_of_the_replaced_atom_Å": {"As": [2.63, 2.63, 2.64, 2.64]}, "by_charge": {"0": {"is_settled": false, "nearest_atoms_Å": {"As": [2.36, 2.37, 2.38, 2.38]}, "guest_off_its_site_Å": 0.08, "largest_move_of_a_host_atom_Å": 0.33, "the_cell's_moment_μB": 3, "moment_on_the_guest_μB": 1.25, "highest_filled_orbital": {"eV": 0.03, "percent_on_the_guest": 9}, "lowest_empty_orbital": {"eV": 0.18, "percent_on_the_guest": 62}}, "-1": {"nearest_atoms_Å": {"As": [2.37, 2.37, 2.41, 2.41]}, "guest_off_its_site_Å": 0.07, "largest_move_of_a_host_atom_Å": 0.27, "the_cell's_moment_μB": 2, "moment_on_the_guest_μB": 1.17, "highest_filled_orbital": {"eV": 0.07, "percent_on_the_guest": 9}, "lowest_empty_orbital": {"eV": 0.66, "percent_on_the_guest": 69}}}}, "HSE06": {"moments_and_shares": "Hirshfeld's and Voronoi's, in our DFT code", "nearest_atoms_of_the_replaced_atom_Å": {"As": [2.63, 2.63, 2.64, 2.64]}, "by_charge": {"0": {"nearest_atoms_Å": {"As": [2.45, 2.45, 2.46, 2.46]}, "guest_off_its_site_Å": 0.14, "largest_move_of_a_host_atom_Å": 0.27, "the_cell's_moment_μB": 3, "moment_on_the_guest_μB": 1.59, "highest_filled_orbital": {"eV": -0.09, "percent_on_the_guest": 2}, "lowest_empty_orbital": {"eV": 0.27, "percent_on_the_guest": 8}}, "-1": {"nearest_atoms_Å": {"As": [2.44, 2.44, 2.46, 2.46]}, "guest_off_its_site_Å": 0.08, "largest_move_of_a_host_atom_Å": 0.22, "the_cell's_moment_μB": 2, "moment_on_the_guest_μB": 1.51, "highest_filled_orbital": {"eV": -0.05, "percent_on_the_guest": 2}, "lowest_empty_orbital": {"eV": 1.61, "percent_on_the_guest": 58}}}}, "DD-RSH-CAM": {"moments_and_shares": "Hirshfeld's and Voronoi's, in our DFT code", "nearest_atoms_of_the_replaced_atom_Å": {"As": [2.63, 2.63, 2.64, 2.64]}, "by_charge": {"-1": {"is_settled": false, "nearest_atoms_Å": {"As": [2.49, 2.49, 2.51, 2.51]}, "guest_off_its_site_Å": 0.06, "largest_move_of_a_host_atom_Å": 0.16, "the_cell's_moment_μB": 2, "moment_on_the_guest_μB": 1.86, "highest_filled_orbital": {"eV": -0.07, "percent_on_the_guest": 1}, "lowest_empty_orbital": {"eV": 2.08, "percent_on_the_guest": 1}}}}}, "structure": {"host": {"relaxed_in": "r²SCAN+rVV10", "relaxed_by": "our DFT code", "cell": {"a": 6.082}, "sites": [["In", "4a", 0, 0, 0], ["As", "4c", 0.25, 0.25, 0.25]], "starting_structure": "a measured one from the Crystallography Open Database"}, "defect_in_r²SCAN+rVV10": {"supercell_vectors_Å": [[9.123, 0.0, -9.123], [0.0, 9.123, -9.123], [9.123, 9.123, 0.0]], "the_16_nearest_atoms_from_the_guest_by_charge_Å": {"0, not settled": [["As", 1.33, 1.43, 1.33], ["As", -1.33, 1.44, -1.33], ["As", -1.4, -1.29, 1.42], ["As", 1.42, -1.29, -1.4], ["In", -3.01, -2.91, 0.03], ["In", 0.03, -2.91, -3.01], ["In", -0.01, -2.91, 3.02], ["In", 3.02, -2.91, -0.01], ["In", -2.98, 0.12, -2.98], ["In", 2.99, 0.12, 2.99], ["In", 3.03, 0.09, -3.02], ["In", -3.02, 0.09, 3.03], ["In", -2.98, 3.08, 0.01], ["In", 0.0, 3.08, -2.98], ["In", 2.99, 3.07, 0.01], ["In", 0.01, 3.07, 3.0]], "-1": [["As", 1.41, 1.29, 1.41], ["As", -1.42, 1.27, -1.42], ["As", 1.36, -1.43, -1.38], ["As", -1.38, -1.43, 1.36], ["In", 3.0, 2.91, 0.04], ["In", -0.05, 2.91, -3.0], ["In", -3.0, 2.9, -0.04], ["In", 0.04, 2.91, 3.0], ["In", 2.98, -0.09, -2.99], ["In", -3.0, -0.09, 2.99], ["In", 2.98, -3.04, -0.04], ["In", -0.05, -3.04, 2.98], ["In", 3.01, -0.03, 3.02], ["In", 0.03, -3.05, -3.0], ["In", -3.0, -3.05, 0.03], ["In", -3.03, -0.03, -3.02]]}}}, "notes": {"on all the methods": ["Charges from +1 to −3 were calculated, in a supercell of 54 atoms whose images lie 12.9 Å apart. There, at one mean-value k-point, away from Γ, VASP relaxed 34 defect structures with PBEsol, and then, with r²SCAN+rVV10, the best at each charge that the defect held. A relaxation stops, often at its first step in the second functional, once it is predicted to gain under 4 meV more in the first or 8 meV in the second (16 after its first step), and that gain is counted. One that runs out of steps may have up to 50 meV left. The size correction (after Kumagai and Oba) uses a static permittivity of 14.7, from our DFT code's perturbation theory with HSE06. Of the structures in PBEsol, 12 began from random distortions, at charges of +1, 0 and −1. Where PBEsol left other forms near the best there, the lowest few were relaxed in r²SCAN+rVV10 too. That stage found no clearly lower state that is counted. That gave a lower state, in the first supercell by 0.14 eV at +1 (from 0 to 2 μB).", "Only the nearest neighbours are listed, so longer bonds may be left out.", "Every value leaves out spin–orbit coupling, which in r²SCAN+rVV10 narrows the host's gap by 0.11 eV (80%).", "The host was relaxed with its symmetry kept. On a coarser k-mesh that both codes took, VASP's gap with the supercell's PAW files differs from our DFT code's in HSE06 by −0.006 eV (−1.5%), and in DD-RSH-CAM by −0.042 eV (−7.8%). The conduction-band bottom is set by our DFT code's gap, so depths below it from VASP's cells would change by as much against VASP's own.", "DD-RSH-CAM's share of exact exchange comes from the electronic permittivity in HSE06, since r²SCAN nearly closes the gap, and wasn't made self-consistent. Fitted to the screening in the random-phase approximation on r²SCAN's bands, its inverse range is 1.17 Å⁻¹.", "Spin–orbit coupling closes the host's gap in r²SCAN, or nearly does, and may invert its bands, so that gap's change may understate how far the edges move.", "The search can still miss a lower structure. In 91 settled defects of a random sample, twelve further random starting structures at each charge that they held lowered the least energy at some Fermi level by over 0.1 eV in 11, in r²SCAN's first supercell. The median of those falls was 0.4 eV (17% of the gap), and the largest 1.9 eV. Counting unstable charges too, 27 of 424 states fell by over 0.1 eV. This record's values include no such further random structures.", "To scale any error here, 0.1 eV is 23% of this crystal's gap in HSE06. The tests and other runs of ours that the methods' notes cite mostly used earlier builds of the programs."], "on r²SCAN+rVV10": ["Aligned by the mean electrostatic potential, HSE06's valence-band top lies 0.16 eV below r²SCAN+rVV10's, and its conduction-band bottom 0.14 eV above r²SCAN+rVV10's, whose gap is 0.13 eV with the supercell's settings. Unless it is said below, a deep level stays put while those edges move, so its depth changes by that edge's shift.", "With r²SCAN+rVV10, VASP also relaxed the states that are stable or nearly so in a larger supercell, of 128 atoms whose images lie 17.2 Å apart, and corrected them likewise. That changed their energies by −0.02 eV at +1, −0.04 eV at 0 and +0.12 eV at −1. In that cell they and the perfect crystal were last relaxed with four k-points in place of one, which by itself changed their energies by up to 0.09 eV, except that a state with a trapped or a widely spread carrier kept one, and takes that change from a state without it. The results include those changes, while the structures are the first cell's. Any other charge takes the change of the nearest one that was repeated. Counting from the valence-band top, the first cell alone gave (0/−1) at 0.22 eV. A still larger cell might move (0/−1) by up to as much again, either way.", "Where one more hole or electron leaves the structure and the other spins much as they were, the number of such carriers that are taken to move with their band edge grows by at most one, and beyond the stable charges it doesn't fall. ", "No positive state was found to be stable in the gap (though the crossing (+1/0) lies only 0.04 eV inside the valence band).", "At a charge of −1, with two unpaired electrons and 72% of the atoms' spin on one Ni, it has 4 As at 2.37 to 2.41 Å, where In had 4 As at 2.63 Å. At a charge of 0, with three unpaired electrons and 57% of the atoms' spin on one Ni, it has 4 As at 2.37 Å, where In had 4 As at 2.63 Å.", "Where Ni has a partly filled d or f shell, its levels are less sure, since r²SCAN misplaces such a shell. The spin isn't settled, since in the first supercell, with one unpaired electron the charge of 0 lies only about 0.04 eV higher than with three.", "With the Fermi level at the valence-band top, the formation energy is 4.83 eV at a charge of −3. By these runs that charge is never stable, and in a larger cell the defect may not keep it.", "At a charge of +1 and −2, where it isn't stable, the last carriers may be the band's own, which only so small a cell holds near the defect. The level (0/−1) lies inside r²SCAN's own conduction band, and would leave the gap if it moved with that edge to HSE06's. The level (0/−1) lies so near the conduction-band bottom that the charge −1 may not be stable.", "The chemical potentials rest on energies at 0 K in r²SCAN+rVV10, by our DFT code, of the elements, the host and any competing phases, each relaxed within its symmetry and searched for lower magnetic states in small cells. Those phases were picked from lists of known and predicted crystals by earlier calculations and learned potentials' estimates, so one may have been missed. Unmeasured cells that seem to be only the host with a little of the guest weren't counted."], "on HSE06": ["Our DFT code then relaxed the perfect cell and eight of the defect's structures in HSE06, on the same lattice but without dispersion forces. The perfect cell's atoms hardly moved. The valence-band top is the perfect cell's highest level, moved by HSE06's step from its k-point to the true top, and the gap of 0.4 eV is HSE06's by our DFT code.", "A carrier is widely spread in the hybrid. In so small a cell such a hole's exchange with itself and the size correction tend to make its level too deep, and it may really be shallow.", "At each structure's end our DFT code searched for a lower electronic state, with the net spin free. The atoms were held in that search, so it can miss a state that is lower only once they have moved. At a charge of +1 it found a state 0.17 eV lower, with a net moment of 0.0 μB, which isn't counted, since a carrier is in a band or a wide orbital there, which gains too much by exchange with itself in so small a cell.", "With r²SCAN+rVV10, VASP also relaxed the states that are stable or nearly so in a larger supercell, of 128 atoms whose images lie 17.2 Å apart, and corrected them likewise. That changed their energies by −0.02 eV at +1, −0.04 eV at 0 and +0.12 eV at −1. In that cell they and the perfect crystal were last relaxed with four k-points in place of one, which by itself changed their energies by up to 0.09 eV, except that a state with a trapped or a widely spread carrier kept one, and takes that change from a state without it. HSE06 wasn't run in that cell, and its energies at those charges are given the same changes. A still larger cell might move a level by up to as much again, either way. Any other charge takes the change of the nearest one that was repeated.", "As the Fermi level rises through the gap, the defect's charge goes from 0 to −1. (0/−1) lies 0.19 eV above the valence-band top and 0.24 eV below the conduction-band bottom. No positive state was found to be stable in the gap.", "Counting from the valence-band top, the study from r²SCAN+rVV10's energies, in the same gap, has (0/−1) at 0.38 eV.", "At a charge of −1, with two unpaired electrons and 75% of the atoms' spin on one Ni, it has 4 As at 2.44 to 2.46 Å, where In had 4 As at 2.63 Å. At a charge of 0, with three unpaired electrons and 53% of the atoms' spin on one Ni, it has 4 As at 2.46 Å, where In had 4 As at 2.63 Å.", "The defect's own relaxation in HSE06 gained 0.03 eV at +1, 0.11 eV at 0, 0.06 eV at −1, 0.13 eV at −2 and 0.01 eV at −3. At a charge of 0 a carrier has a wide orbital, which in so small a cell gains up to 0.09 eV too much by exchange with itself, so it may be bound that much less.", "The following capture's numbers are only for information, and aren't settled, since a carrier has a wide orbital, which so small a cell confines. At a charge of 0 the defect can capture an electron from the conduction-band bottom, which frees 0.24 eV. The atoms then move, by 3.3 amu^½ Å in mass-weighted distance, and give 0.15 eV to phonons, so the emission peaks at 0.09 eV. Of that relaxation, 0.02 eV is the correction for the cell's size, mostly for the ions' polarisation beyond it. The motion and its forces are only those within the cell. By the forces that set off that motion, the phonons' mean energy is 14 meV, and so the Huang–Rhys factor is 11. That makes the band 0.11 eV wide at half its height in the cold, and 0.21 eV at 300 K. The two states' parabolas cross 0.01 eV up, which is the classical barrier to capture without light. Any error in HSE06's gap passes into these energies.", "Where Ni has a partly filled d or f shell, its levels are less sure, since its starting structures and spins come from semilocal functionals, and a hybrid too can misplace such a shell.", "These further numbers aren't settled. Another state at a charge of 0 isn't counted, since some of the charge is in a band. If it is counted, then by HSE06's own states, at +1, 0, −1, −2 and −3, (0/−1) lies 0.13 eV below the conduction-band bottom. The energy of so spread a hole depends on the cell. At its one k-point, the perfect crystal's highest filled level lies 0.15 eV below the valence-band top, and the hole gains up to 0.09 eV by exchange with itself."], "on DD-RSH-CAM": ["Our DFT code then relaxed the perfect cell and eight of the defect's structures in DD-RSH-CAM, on the same lattice but without dispersion forces. The perfect cell's atoms hardly moved. The valence-band top is the perfect cell's highest level, moved by DD-RSH-CAM's step from its k-point to the true top, and the gap of 0.5 eV is DD-RSH-CAM's by our DFT code. DD-RSH-CAM's share of exact exchange falls from 100% at short range to 8% at long range, which is the inverse of the crystal's electronic permittivity, and is half way between at 0.4 Å.", "At each structure's end our DFT code searched for a lower electronic state, with the net spin free. The atoms were held in that search, so it can miss a state that is lower only once they have moved. At a charge of −3 it found a state 0.90 eV lower, with a net moment of 2.0 μB, which isn't counted, since a carrier is in a band or a wide orbital there, which gains too much by exchange with itself in so small a cell.", "With r²SCAN+rVV10, VASP also relaxed the states that are stable or nearly so in a larger supercell, of 128 atoms whose images lie 17.2 Å apart, and corrected them likewise. That changed their energies by −0.02 eV at +1, −0.04 eV at 0 and +0.12 eV at −1. In that cell they and the perfect crystal were last relaxed with four k-points in place of one, which by itself changed their energies by up to 0.09 eV, except that a state with a trapped or a widely spread carrier kept one, and takes that change from a state without it. DD-RSH-CAM wasn't run in that cell, and its energies at those charges are given the same changes. A still larger cell might move a level by up to as much again, either way. Any other charge takes the change of the nearest one that was repeated.", "As the Fermi level rises through the gap, the defect's charge goes from 0 to −1. (0/−1) isn't settled: at a charge of 0, a further hole may well be held like the one before it, but this method can't show by how much. It isn't known whether the defect can turn positive.", "Counting from the valence-band top, the study from r²SCAN+rVV10's energies, in HSE06's gap of 0.4 eV, has (0/−1) at 0.38 eV. That puts (0/−1) 0.05 eV below HSE06's conduction-band bottom.", "At a charge of −1, with two unpaired electrons and 93% of the atoms' spin on one Ni, it has 4 As at 2.50 Å, where In had 4 As at 2.63 Å.", "In DD-RSH-CAM some of the charge is in a band at a charge of +1 and 0, so those are left out.", "The defect's own relaxation in DD-RSH-CAM gained 0.25 eV at −1, 0.25 eV at −2 and 0.01 eV at −3.", "Where Ni has a partly filled d or f shell, its levels are less sure, since its starting structures and spins come from semilocal functionals, and a hybrid too can misplace such a shell.", "These further numbers aren't settled. A state at a charge of 0 isn't counted, since some of the charge is in a band. If it is counted, then by DD-RSH-CAM's own states, at +1, 0, −1, −2 and −3, (0/−1) lies 0.20 eV below the conduction-band bottom. The energy of so spread a hole depends on the cell. At its one k-point, the perfect crystal's highest filled level lies 0.14 eV below the valence-band top, and the hole gains up to 0.14 eV by exchange with itself."]}, "run_times": ["HSE06 single point, with a search for lower states, in our DFT code, 2 runs (54 atoms): 248 to 2,521 s each on 8 vCPUs (AMD EPYC, Intel Xeon).", "HSE06 relaxation, with a search for lower states, in our DFT code, 10 runs (54 atoms): 151 to 4,975 s each on 8 vCPUs (AMD EPYC, Intel Xeon).", "HSE06 band edges of the host in our DFT code (2 atoms): 17 s on 16 vCPUs (Intel Xeon).", "DD-RSH-CAM single point, with a search for lower states, in our DFT code (54 atoms): 316 s on 8 vCPUs (AMD EPYC).", "DD-RSH-CAM relaxation, with a search for lower states, in our DFT code, 9 runs (54 atoms): 162 to 13,640 s each on 8 vCPUs (AMD EPYC).", "DD-RSH-CAM band edges of the host in our DFT code (2 atoms): 13 s on 16 vCPUs (AMD EPYC).", "HSE06 single point of a reference in our DFT code, 2 runs (1 atoms): 24 to 94 s each on 8 vCPUs (AMD EPYC).", "r²SCAN+rVV10 single point, with a search for lower states, in our DFT code, 3 runs (54 atoms): 75 to 976 s each on 8 vCPUs (AMD EPYC, Intel Xeon).", "r²SCAN+rVV10 single point of a reference in our DFT code, 2 runs (1 atoms): 4 to 5 s each on 8 vCPUs (AMD EPYC)."]}